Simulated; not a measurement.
{"formula": "SrMgSF2", "space_group": "P4mm", "property": "refractive index and optical absorption", "method": {"name": "r²SCAN by independent particles, moved to HSE06's gap, without excitons, local fields, phonons or spin–orbit coupling", "program": "dft", "known_error": "In our tests on 54 crystals with direct gaps over 1.2 eV, it missed the refractive index measured below the gap by 3% on average, while Abbe numbers were about a quarter too high, and absorption near the edge was often only half the measured."}, "notes": ["The remaining notes are on the crystal's structure and ground state.", "The gap in r²SCAN is typically 20 to 30% too narrow, by our tests."], "values": {"refractive_index_at_long_wavelengths": 1.77, "electronic_permittivity": 3.14, "refractive_index_at_589_nm": 1.81, "refractive_index_at_589_nm_by_polarisation": {"across c": 1.82, "along c": 1.77}, "birefringence_at_long_wavelengths": 0.047, "birefringence_at_589_nm": 0.054, "abbe_number": 32, "onset_of_direct_absorption_at_1_per_μm_eV": 4.63, "onset_above_band_gap_eV": 0.07, "onset_of_direct_absorption_at_10_per_μm_eV": 5.31, "direct_absorption_at_589_nm_per_μm": 0, "efficiency_of_an_ideal_solar_cell_0.5_μm_thick_by_direct_absorption_percent": 0.0}, "structure": {"cell": {"a": 3.948, "c": 5.602}, "sites": [["Sr", "1a", 0, 0, 0], ["Mg", "1b", 0.5, 0.5, 0.4005], ["S", "1b", 0.5, 0.5, 0.8298], ["F", "2c", 0.5, 0, 0.3096]], "relaxed_in": "r²SCAN", "starting_structure": "a calculated one from the Alexandria database"}, "ground_state": {"method": "r²SCAN", "program": "dft", "energy_above_hull_meV_per_atom": 78, "magnetic_order": "none"}, "notes_on_the_results": {"notes": ["Every transition is moved up by 0.60 eV, which makes the least direct gap 4.56 eV, as in HSE06. That is also its band gap.", "The transition across r²SCAN's least direct gap, at Γ, is allowed: its Kane energy 2|p|²/m is 2.23 eV, as a mean over polarisations (3.3 across c and 0.00 along c). That is summed over the 2 transitions within about 0.03 eV of the lowest.", "Some polarisation reaches 1 per μm at 4.59 eV, and at 5.72 eV all of them do, a spread of 1.13 eV. By axis, it is first reached at 4.59 eV across c and 5.72 eV along c.", "Up to 12 eV, the mean ε₂, smoothed by 0.1 eV, has peaks of 4.3 at 7.2 eV, 6.8 at 8.2 eV, 2.5 at 10.6 eV and 2.8 at 11.3 eV.", "The onsets share the error of HSE06's gap. In our tests on crystals other than halides to which it gave 4 to 6 eV, HSE06 missed 14 measured band gaps by 0.4 eV on average, nearly always too narrow, and 28 edges of absorption by as much, either way."]}, "run_times": {"this_property": ["HSE06 single point with band energies (5 atoms, 64 k-points, bands at 1 k-point): 6 s on 16 vCPUs (AMD EPYC).", "r²SCAN single point with independent-particle optics (5 atoms, 245 k-points, 44 bands, k·p interpolation between the k-points): 18 s on 4 vCPUs (AMD EPYC).", "r²SCAN single point with independent-particle optics (5 atoms, 245 k-points, 1 k-point for the optics, 16 empty bands): 7 s on 4 vCPUs (AMD EPYC).", "Together these used 3.3 vCPU-minutes."]}}